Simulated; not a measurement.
{"formula": "GdBi2O4F", "space_group": "P4/mmm", "property": "Mössbauer parameters", "of": {"nucleus": "155Gd"}, "method": {"name": "r²SCAN", "program": "dft", "known_error": "In our tests its isomer shifts missed 17 measured ones by 0.02 mm/s on average, of a range of 0.7."}, "notes": ["The parameters are for atoms at rest. Velocities are for the γ ray of 86.5 keV. The coupling is eQVzz, for the ground level's tabulated quadrupole moment Q of +1270 mb (Stone, IAEA, INDC(NDS)-0833, 2021).", "The isomer shift is against a source in SmPd₃, from the density at the nucleus by a straight line that is fitted to the measured shifts of 17 sites. Thirteen of those sites are in closely related silicides, and none is in an oxide. In our tests on three metals, Vzz was 0.4 to 1.6 times the measured one.", "Spin–orbit coupling is left out, which can move the gradients at and beside Gd and Bi. In our tests it moved some heavy elements' by next to nothing, and Bi's in Bi₂Se₃ by over half.", "The gradients are those of the magnetic state, whose order, uneven filling of the orbitals or slight distortion can give a site a gradient or an asymmetry that the structure's symmetry forbids.", "The remaining notes are on the crystal's structure and ground state.", "The gap in r²SCAN is typically 20 to 30% too narrow, by our tests.", "With spin–orbit coupling a gap in r²SCAN is usually too narrow, so it needn't be nearer the real one than the gap without.", "r²SCAN can choose the wrong magnetic order, or give one to a crystal that really has none."], "structure": {"cell": {"a": 3.827, "c": 8.59}, "sites": [["Gd", "1a", 0, 0, 0], ["Bi", "2h", 0.5, 0.5, 0.2962], ["O", "4i", 0, 0.5, 0.1662], ["F", "1b", 0, 0, 0.5]], "relaxed_in": "r²SCAN", "starting_structure": "a calculated one from the Open Quantum Materials Database"}, "values": {"sites": {"Gd": {"isomer_shift_mm_per_s": 0.51, "quadrupole_coupling_mm_per_s": -4.4, "Vzz_1e21_V_per_m2": -9.99, "asymmetry": 0, "Vzz_axis": "along c"}}}, "ground_state": {"method": "r²SCAN", "program": "dft", "energy_above_hull_meV_per_atom": 40, "magnetic_order": "antiferromagnetic"}, "notes_on_the_results": {"notes": ["No hyperfine field is given, since in our tests at Eu and Gd its contact part was 3 to 8 times the whole measured field."]}, "run_times": {"this_property": ["r²SCAN single point with electric field gradients (16 atoms, 147 k-points, spin-polarised): 47 s on 4 vCPUs (Intel Xeon)."]}}